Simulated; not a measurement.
{"formula": "Pt2Al", "space_group": "Pmma", "property": "plasma frequency and Fermi velocity", "method": {"name": "r²SCAN", "program": "The DFT code and BoltzTraP2 26.3.1", "known_error": "In our tests on 28 metals, its plasma frequencies missed the measured ones by 13% in the median and were mostly too high, most of all in the magnets Fe and FeSn, at 1.7 and 2.6 times the measured."}, "notes": ["BoltzTraP2 interpolated the bands from 737 irreducible k-points. The sums over the Fermi surface are at 300 K, without spin–orbit coupling. The plasma frequency is Drude's, unscreened. All electrons are taken to have one mean free path λ, which isn't calculated. Correlations that make electrons heavier are left out."], "structure": {"cell": {"a": 16.36, "b": 3.924, "c": 5.462}, "sites": [["Pt", "2a", 0, 0, 0], ["Pt", "2f", 0.25, 0.5, 0.2269], ["Pt", "4i", 0.1564, 0, 0.4476], ["Pt", "4i", 0.1676, 0, 0.9437], ["Pt", "4j", 0.0692, 0.5, 0.702], ["Al", "2c", 0, 0, 0.5], ["Al", "2f", 0.25, 0.5, 0.7056], ["Al", "4j", 0.0913, 0.5, 0.1896]], "relaxed_in": "r²SCAN", "starting_structure": "a calculated one from the Materials Project"}, "values": {"plasma_frequency_eV": 1.91, "rms_fermi_velocity_1e5_m_per_s": 3.46, "resistivity_times_mean_free_path_1e-16_ohm_m2": 50.2, "lowest_plasma_frequency_eV": 1.67, "highest_plasma_frequency_eV": 2.1, "resistivity_times_mean_free_path_along_best_axis_1e-16_ohm_m2": 40.6, "resistivity_times_mean_free_path_along_worst_axis_1e-16_ohm_m2": 67.9}, "ground_state": {"method": "r²SCAN", "program": "dft", "energy_above_hull_meV_per_atom": 0, "magnetic_order": "none"}, "notes_on_the_results": {"notes": ["The plasma frequency is 2.10 eV along b, 1.95 along a and 1.67 along c, with a root mean square of 1.91.", "The resistivity times λ is 40.6 × 10⁻¹⁶ Ω m² along b, 49.0 along a and 67.9 along c, with a harmonic mean of 50.2."]}, "run_times": {"this_property": ["r²SCAN single point with band energies, 8 runs (24 atoms, 120 k-points): from 20 s (bands at 52 k-points) to 57 s (bands at 320 k-points) on 16 vCPUs (AMD EPYC), summing to 5.0 min.", "BoltzTraP2, band interpolation and Boltzmann transport, 4 runs (24 atoms, 9 bands): from 3 s (52 irreducible k-points) to 6 s (737 irreducible k-points) on 4 vCPUs (AMD EPYC), summing to 15 s.", "Together these used 82 vCPU-minutes."]}}